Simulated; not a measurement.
{"subject": "Diffusion of one W adatom on monolayer WSe₂ under 3% of biaxial tension", "series": ["Adatoms on monolayer WSe₂ under 3% of biaxial tension, in which the adatom changes", "W adatoms on monolayer WSe₂, under strain, in which the biaxial strain changes"], "substrate": "The cell has W₁₆Se₃₂ and one adatom, in 13.59 × 13.59 Å at 60°, and is 18.8 Å high. The sheet is free-standing, with no atom held, and its unstrained r²SCAN+rVV10 lattice constant is 3.299 Å. The clean slab was relaxed in each semilocal method, also from one random shake, which found nothing lower by over 0.02 eV.", "method": {"r²SCAN+rVV10": "Plane-wave PAW in the DFT code, with a cutoff of 450 eV (the middle of a smooth one), 2 × 2 k-points centred on Γ, Gaussian smearing of 0.01 eV extrapolated to zero, and a dipole correction. Spin is collinear, with a free moment. Each site and saddle is converged to 0.03 eV/Å on DFT's own forces, and each saddle's DFT curvature along its path is negative or nearly zero, unless a doubt says otherwise. Forces had an SCF tolerance of 1e-6 eV an atom, which is looser than the default. Each energy had the default, and the program's search for lower electronic states.", "rev-vdW-DF2": "Converged in the same way at its own lattice constant (+0.2%), with a cutoff of 420 eV. Its points began at r²SCAN+rVV10's, and it had no search of its own for other sites or paths.", "PBEsol": "Converged in the same way at its own lattice constant (-0.9%), with a cutoff of 420 eV. Its points began at r²SCAN+rVV10's, and it had no search of its own for other sites or paths.", "HSE06+D3(BJ)": "Single points on r²SCAN+rVV10's structures, at 420 eV, with the search for lower electronic states. D3 has its published weights, under which its coefficients can jump along a path, so the barriers are HSE06's without it. Only each route's highest saddle was repeated.", "search": "The learned potential PET-MAD-S v1.6.0, corrected to this case's 12 r²SCAN+rVV10 points, proposed the structures. From 7 unlike places it found 1 site and traced 2 paths between sites. Exchange with the surface's atoms isn't covered. Every energy here is DFT's, but which sites a saddle joins, and the stability of each point in other directions, rest on that corrected potential.", "left_out": "The energies have no zero-point or thermal part, and no spin–orbit coupling. The cell is neutral, and the surface has no defects but those named."}, "known_errors": ["Against 87 measured barriers on flat faces, mostly of metals, r²SCAN+rVV10's median error is 26% (0.08 eV), more often too high than too low, which misses our mark of 20%. Between cases that share an adatom or a substrate and differ by over 0.1 eV, it has the right order in 169 of 186 pairs, with a mean error of 47% of the mean difference. The measurements have errors too, and those of different laboratories sometimes differ severalfold. Only 9 of them aren't on metals (Ge(001), Si(001), TiO2(110), graphene), and there the median error is 31% (0.09 eV), or 26% in PBEsol.", "Against 26 measured adsorption energies of metal atoms, nearly all on metals, r²SCAN+rVV10's median error is 26% (0.53 eV; always guessing the measured median gives 15%), and it binds too strongly in 21. That misses our mark of 10%.", "A harder search from other starts, begun on another potential, was made for 10 random cases of this sort. It changed 1 of 8 barriers by over 0.03 eV (+0.03 eV), and 1 more had a value in only one of the searches. Rearranged structures are only met by chance, and it met one over 0.1 eV below the usual search's lowest in none of those cases. In one its lowest site was 0.4 eV (15%) higher.", "In 5 random cases on sheets, a wider cell changed barriers by a mean of 0.01 eV (2% of their mean size) and at most 0.02 eV, and adsorption energies by a mean of 0.03 eV (1% of their mean size) and at most 0.08 eV. In 1 case the larger cell gave no barrier."], "meanings": "An adsorption energy is from the clean slab and the free atom, and is negative where the atom binds. A barrier for hopping is the highest saddle on the lowest route that was found from the adatom's lowest site to a copy of it, less that site's energy. A structure counts as rearranged, and not as a site, if an atom of the slab has left its place, or if the adatom lies over 2 Å below where it would touch the slab from above (by covalent radii).", "doubts": ["Some of these results are doubtful; see the notes after them."], "energies_eV": {"adsorption energy": {"r²SCAN+rVV10": -1.475, "rev-vdW-DF2": -1.909, "PBEsol": -2.168, "HSE06+D3(BJ)": -1.732}, "adsorption energy in the rearranged structure": {"r²SCAN+rVV10": -3.663}}, "not_found": ["r²SCAN+rVV10 has no barrier for hopping in the easiest direction, as the paths that were tried lead down into a rearranged structure."], "agreement_between_methods": ["The adsorption energy spans 0.693 eV among these 4 methods, or 38% of their mean size.", "They agree on the sign of each energy that more than one of them gives."], "sites_and_saddles_in_r²SCAN+rVV10": {"lowest site": {"nearest_neighbours_A": "1 Se at 2.36, 1 W at 2.46, 2 Se at 2.49", "height_over_the_clean_slab's_outermost_atom_A": 0.61, "most_displaced_atom_of_the_slab": "Se, by 0.93 Å, with its neighbours 1 W at 2.36, 2 W at 2.66 Å", "adatom's_Bader_charge_e": 0.7, "adatom's_Hirshfeld_moment_muB": 2.17, "cell's_moment_muB": 4.0, "highest_filled_and_lowest_empty_level_at_the_sampled_k_points_from_the_vacuum_eV": {"r²SCAN+rVV10": [-4.44, -4.13], "HSE06+D3(BJ)": [-4.6, -3.89]}, "atoms_around_the_adatom_A": "W 0.00 0.00 0.00; Se 2.04 1.18 -0.09; W -0.70 -0.41 -2.33; Se -0.38 -2.40 -0.53; Se -2.27 0.87 -0.53; W 1.42 2.81 -2.10; W 3.14 -0.17 -2.10; Se -0.34 3.77 -0.56; Se 3.09 -2.18 -0.56; Se 1.26 0.73 -3.57; W -2.05 2.79 -2.22; W 1.39 -3.17 -2.22"}, "rearranged structure": {"energy_over_the_lowest_site_eV": -2.188, "place": "beneath the surface", "nearest_neighbours_A": "1 Se at 2.35, 2 W at 2.50, 1 Se at 2.54", "height_over_the_clean_slab's_outermost_atom_A": -0.53, "most_displaced_atom_of_the_slab": "Se, by 1.32 Å, with its neighbours 1 W at 2.35, 1 W at 2.80 Å", "adatom's_Bader_charge_e": 0.83, "adatom's_Hirshfeld_moment_muB": 0.0, "highest_filled_and_lowest_empty_level_at_the_sampled_k_points_from_the_vacuum_eV": {"r²SCAN+rVV10": [-4.86, -4.44]}, "atoms_around_the_adatom_A": "W 0.00 0.00 0.00; Se 0.00 1.66 1.67; W -2.13 -0.12 -1.30; W 2.13 -0.12 -1.30; Se 0.00 0.87 -2.38; Se -1.67 -1.97 0.55; Se 1.67 -1.97 0.55; W 0.00 2.90 -0.83; W 0.00 -3.03 -1.12; Se 3.51 0.95 0.49; Se -3.51 0.95 0.49; Se -1.71 -2.09 -2.83; Se 1.72 -2.09 -2.83"}}, "clean_surface": {"band_edges_on_a_Γ_centred_3x3_mesh_from_the_vacuum_eV": {"r²SCAN+rVV10": [-5.46, -4.14], "HSE06+D3(BJ)": [-5.61, -3.97]}, "the_same_at_the_k_points_of_the_adatom's_runs,_which_can_miss_the_edges": {"r²SCAN+rVV10": [-5.46, -3.9], "HSE06+D3(BJ)": [-5.64, -3.7]}}, "free_atom": {"moment_muB": {"r²SCAN+rVV10": 6.0, "rev-vdW-DF2": 6.0, "PBEsol": 6.0, "HSE06+D3(BJ)": 6.0}, "note": "Each is that method's lowest state, while the real atom has 4 unpaired electrons (by ASE's table)."}, "notes_on_the_results": {"doubts": ["The search met a structure in which the atom has gone beneath the surface, or displaced or reacted with its atoms, and which is 2.19 eV lower in r²SCAN+rVV10. So any barriers are those of a metastable adatom, and the barrier to that structure, which wasn't calculated, may be lower."]}, "run_times": ["r²SCAN+rVV10 scan of a sheet's lattice constant in the DFT code (3 atoms): 15 s on 8 vCPUs (AMD EPYC).", "r²SCAN+rVV10 relaxation of a clean slab (48 atoms): 186 s on 16 vCPUs (AMD EPYC).", "search for sites and paths on the learned potential PET-MAD-S v1.6.0 (49 atoms): 176 s on 8 vCPUs (AMD EPYC).", "r²SCAN+rVV10 single points that steer the search in the DFT code, 2 runs (49 atoms): 125 to 373 s each on 16 vCPUs (AMD EPYC 9755, Intel Xeon).", "search for sites and paths on the learned potential PET-MAD-S v1.6.0, corrected to the DFT points so far, 3 runs (49 atoms): 227 to 356 s each on 8 vCPUs (AMD EPYC).", "r²SCAN+rVV10 points that settle a minimum, and its search for lower states, in the DFT code, 2 runs (49 atoms): 520 to 704 s each on 16 vCPUs (AMD EPYC).", "r²SCAN+rVV10 single point of a clean slab, with the search for lower states, in the DFT code (48 atoms): 352 s on 16 vCPUs (Intel Xeon).", "r²SCAN+rVV10 states of a free atom in the DFT code (1 atoms): 31 s on 8 vCPUs (AMD EPYC).", "r²SCAN+rVV10 single point of a clean slab, for its band edges, in the DFT code (48 atoms): 9 s on one H200.", "rev-vdW-DF2 scan of a sheet's lattice constant in the DFT code (3 atoms): 22 s on 8 vCPUs (AMD EPYC).", "rev-vdW-DF2 relaxation of a clean slab, 2 runs (48 atoms): 13 to 69 s each on 16 vCPUs (AMD EPYC).", "rev-vdW-DF2 single point of a clean slab, with the search for lower states, in the DFT code (48 atoms): 51 s on 16 vCPUs (AMD EPYC).", "rev-vdW-DF2 states of a free atom in the DFT code (1 atoms): 30 s on 8 vCPUs (AMD EPYC).", "rev-vdW-DF2 points that settle a minimum, and its search for lower states, in the DFT code (49 atoms): 462 s on 16 vCPUs (AMD EPYC).", "PBEsol scan of a sheet's lattice constant in the DFT code (3 atoms): 18 s on 8 vCPUs (AMD EPYC).", "PBEsol relaxation of a clean slab, 2 runs (48 atoms): 8 to 54 s each on 16 vCPUs (AMD EPYC).", "PBEsol single point of a clean slab, with the search for lower states, in the DFT code (48 atoms): 47 s on 16 vCPUs (AMD EPYC).", "PBEsol states of a free atom in the DFT code (1 atoms): 13 s on 8 vCPUs (AMD EPYC).", "PBEsol points that settle a minimum, and its search for lower states, in the DFT code (49 atoms): 308 s on 16 vCPUs (Intel Xeon).", "HSE06+D3(BJ) single point of a clean slab, with the search for lower states, in the DFT code (48 atoms): 40 s on one H200.", "HSE06+D3(BJ) states of a free atom in the DFT code (1 atoms): 27 s on 8 vCPUs (AMD EPYC).", "HSE06+D3(BJ) single point of a clean slab, for its band edges, in the DFT code (48 atoms): 11 s on one H200.", "HSE06+D3(BJ) single points, with the search for lower states, in the DFT code (49 atoms): 65 s on one H100."]}